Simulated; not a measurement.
{"material": "amorphous As₅₀Te₅₀", "nominal_atomic_percent": {"As": 50.0, "Te": 50.0}, "how_its_cells_were_made": "A learned potential (a NEP) cooled 6 melts of about 100 atoms (starting temperature 1200 K) at 0.7 K/ps, under 0.3 GPa, and another, PET-MAD, annealed them. VASP, in r²SCAN+rVV10 without spin, then relaxed each glass's atoms and volume at 0 K. The melts were cooled under a load, which was chosen to bring six trial glasses near their measured densities. So fast a quench leaves more disorder than a real glass has, and the composition may really crystallise or unmix.", "cell": "Number 6 of 6. One cell's values scatter about the glass's.", "atoms_in_the_cell": {"As": 50, "Te": 50}, "structure": {"method": "A learned potential's quench, last relaxed in r²SCAN+rVV10 by our DFT code.", "cubic_cell_side_angstrom": 14.718, "positions_angstrom": {"As": [[4.09, 5.45, 8.42], [3.24, 7.41, 7.09], [5.81, 8.07, 10.98], [7.69, 4.61, 0.33], [1.15, 6.85, 14.66], [9.59, 13.2, 10.24], [6.19, 6.57, 0.1], [9.33, 3.91, 9.09], [14.19, 9.74, 13.72], [4.0, 5.89, 4.43], [0.05, 5.39, 10.13], [7.75, 5.83, 8.86], [4.92, 10.71, 4.19], [5.27, 14.47, 13.64], [9.3, 13.84, 13.47], [3.77, 11.65, 11.28], [11.49, 3.0, 2.0], [6.6, 11.85, 0.48], [2.47, 9.9, 4.43], [5.27, 8.86, 2.61], [7.83, 8.39, 14.2], [6.12, 7.21, 4.3], [1.87, 0.92, 12.49], [0.51, 14.29, 10.9], [9.87, 5.5, 14.28], [12.66, 6.53, 13.03], [9.27, 12.45, 6.6], [10.98, 5.1, 7.61], [11.07, 0.57, 7.76], [3.32, 7.77, 11.0], [2.68, 8.99, 8.94], [0.08, 7.62, 12.55], [5.11, 1.77, 12.21], [14.32, 13.03, 12.78], [0.47, 0.95, 6.69], [8.81, 14.3, 8.16], [8.18, 13.72, 0.95], [1.49, 2.29, 8.54], [2.49, 9.76, 12.22], [6.14, 9.69, 12.88], [3.25, 3.41, 7.2], [7.74, 10.79, 7.54], [14.27, 3.82, 8.29], [7.62, 13.81, 11.65], [0.46, 2.4, 4.61], [4.78, 10.25, 9.51], [13.2, 8.02, 2.06], [12.53, 0.02, 13.04], [12.53, 0.71, 1.65], [12.09, 8.97, 0.05]], "Te": [[7.67, 1.71, 11.61], [0.03, 0.33, 3.01], [11.01, 9.62, 5.06], [2.51, 3.26, 1.3], [9.37, 3.19, 6.57], [7.65, 12.93, 4.55], [2.78, 13.96, 14.27], [4.25, 0.34, 10.18], [12.68, 13.44, 8.88], [12.27, 14.44, 5.47], [10.71, 2.99, 14.11], [9.25, 2.12, 3.1], [2.23, 13.91, 5.88], [13.2, 10.98, 11.64], [0.6, 5.54, 6.61], [5.36, 2.31, 8.48], [11.99, 1.13, 10.68], [13.04, 5.84, 4.98], [14.38, 1.68, 13.81], [2.39, 4.74, 13.7], [12.49, 10.74, 7.62], [5.49, 12.17, 7.88], [10.85, 7.52, 3.1], [1.32, 11.09, 2.46], [4.06, 0.8, 4.55], [1.84, 12.41, 9.66], [12.95, 4.32, 11.66], [8.38, 4.85, 2.84], [9.02, 6.22, 11.81], [13.37, 10.96, 3.75], [10.68, 14.13, 3.21], [4.81, 4.16, 2.55], [11.52, 7.89, 10.96], [6.31, 0.41, 6.06], [6.21, 4.89, 6.92], [0.22, 10.29, 6.47], [3.95, 9.29, 14.32], [12.66, 2.97, 5.08], [7.71, 9.8, 1.83], [13.34, 7.26, 8.9], [11.65, 11.23, 1.27], [6.43, 0.94, 0.95], [9.41, 7.23, 7.38], [2.38, 7.55, 3.16], [9.66, 11.27, 13.53], [5.56, 8.52, 6.54], [6.07, 5.67, 12.36], [4.9, 12.68, 2.36], [8.74, 10.7, 9.96], [13.84, 5.59, 1.09]]}}, "density": {"method": "The volume that VASP's r²SCAN+rVV10 gave after the learned potential's quench.", "known_error": "It was about 4% under the measured density in 32 chalcogenide glasses and films.", "g_per_cm3": 5.27}, "thermal_conductivity": {"method": "Calculated by the harmonic theory of Allen and Feldman, in r²SCAN+rVV10 without spin, by our plane-wave PAW DFT code. That relaxed the cell's atoms again at its volume, to 0.003 eV/Å, and found its force constants by perturbation theory, at 300 eV and Γ. They were interpolated to 4×4×4 wavevectors. The long-ranged forces of the Born charges are left out in this cell, where the filled and empty levels at that k-point, which may be a defect's, lie within 0.5 eV, and the levels there are smeared by 0.05 eV. A mode's diffusivity sums its couplings to the others by the heat flux, and we gave that sum's delta function a Gaussian's standard deviation of 0.32 meV, which is four spacings of the lower half of the modes. The modes have Bose–Einstein statistics, and the structure is frozen at every temperature. Anharmonicity, the long free paths of sound waves, any electrons' heat and a film's interfaces are left out.", "known_error": "It usually reads low, and it failed its check on changes. For about 35 chalcogenide glasses and films at room temperature, it gave a median of about 0.75 of the measured value, and 0.6 to 1.15 for eight in ten. Most bulk selenides read about 0.7, as did Ge₂Sb₂Te₅, the best-measured film, while one laboratory's films and two Te-rich glasses mostly read high. It followed the changes among bulk Ge–Ga–Se glasses, but among like tellurides it did worse than assuming none. Other temperatures are unchecked, and many such glasses soften or crystallise below 600 K.", "at_300_k_w_per_m_k": 0.126, "along_x_y_and_z_at_300_k_w_per_m_k": [0.13, 0.114, 0.133], "by_temperature_w_per_m_k": {"100 K": 0.118, "150 K": 0.122, "200 K": 0.124, "250 K": 0.125, "300 K": 0.126, "400 K": 0.126, "500 K": 0.126, "600 K": 0.127}}, "run_times": ["r²SCAN+rVV10 relaxation, perturbation theory and Allen–Feldman sums in our DFT code (100 atoms): 1,063 s on 16 vCPUs (AMD EPYC)."]}